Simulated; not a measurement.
{"material": "amorphous Ge₇₉Bi₂₁ oxide", "family": "optical oxide films and glasses", "design": {"base": "Ge", "second": "Bi", "second_percent": 21, "third": null, "third_percent": 0, "fourth": null, "fourth_percent": 0}, "nominal_atomic_percent": {"Bi": 7.25, "Ge": 27.29, "O": 65.46}, "method": "One cell of this glass, which learned potentials quenched from the melt and DFT then relaxed. One cell's values scatter about the glass's. Springs kept the hot anions from pairing. So fast a quench leaves more disorder than a real glass has, and the composition may really crystallise or unmix. VASP then calculated the cells in r²SCAN+rVV10 at one k-point, without spin. A cell counts as relaxed if no force is over 0.15 eV/Å. A learned potential proposes how the ions follow a strain or a field, and directions in which it slides are pinned. That can leave one cell's modulus a fifth too high. The moduli are Voigt's averages, an upper bound. Neighbours are counted within 1.32 times the cation's usual distance to its three nearest anions, and their means are over the cations. The mean bond length averages each kind of bond's median. The formation energy is from the elements' crystals and molecules, whose runs had their own cutoff and k-meshes, with no correction. The electrons' responses are plain r²SCAN's. ε∞ and the Born charges are from our DFT code, by perturbation theory on a 3×3×3 mesh, and the ions' part of κ from its r²SCAN+rVV10 forces at one k-point. For the charges and the ions' part, our DFT code first relaxed each cell's atoms and volume again, in r²SCAN+rVV10. ε∞, the other values and any relaxed structure shown are of the cells as VASP had relaxed them. The spectrum is VASP's, of independent electrons on a 2×2×2 mesh, with the empty bands raised by HSE06's shift. Tauc's line is fitted where α is 30,000 to 200,000 per cm, and no gap is given where it ends well below the cells' lowest transitions. The index is at 633 nm, from our DFT code's ε∞, with that spectrum's dispersion.", "check_against_measurements": {"summary": "Against measurements on dense films and bulk glasses of oxides and oxynitrides, this method's mean error, and its root-mean-square error in a change, were: density 1% low and 5% (45 cases); Young's modulus 18% low and 21% (29 cases); index 1% high and 3% (34 cases); dielectric constant κ 3% low and 37% (76 cases); Tauc gap 13% low and 23% (31 cases, and 1 with no value). Over amorphous materials of all sorts, they were 1% high and 2% for 50 bond lengths, and 1% high and 13% for 53 coordination numbers. No formation energy or thermal conductivity was compared. Those cases had ε∞, the Born charges and the forces from VASP, so the index and κ with our DFT code's haven't been compared with measurements.", "properties": {"density": {"bar": "met", "least_change_taken_as_resolved": "12%"}, "Young's modulus": {"bar": "missed, with an error in a change of 21% (23% among films), against a bar of 11% and 64% for predicting no change", "least_change_taken_as_resolved": "26%"}, "refractive index": {"bar": "missed, with an error in a change of 4.1% among films, against a bar of 3.5% and 19% for predicting no change", "least_change_taken_as_resolved": "7%"}, "dielectric constant κ": {"bar": "missed, with an error in a change of 37% (45% among films), against a bar of 15% and 90% for predicting no change", "least_change_taken_as_resolved": "57%"}, "Tauc gap": {"bar": "missed, with an error in a change of 23%, against a bar of 9% and 39% for predicting no change", "least_change_taken_as_resolved": "26%"}, "mean bond length": {"bar": "missed, with an error in a change of 2.7% among films, against a bar of 2% and 22% for predicting no change", "least_change_taken_as_resolved": "4%"}, "mean coordination number": {"bar": "missed, with an error in a change of 13% (15% among films), against a bar of 10% and 69% for predicting no change", "least_change_taken_as_resolved": "17%"}}}, "atoms_in_the_cell": {"Bi": 8, "Ge": 27, "O": 66}, "density_g_per_cm3": 5.0, "youngs_modulus_gpa": null, "mean_coordination": 4.229, "mean_bond_length_angstrom": 1.879, "formation_energy_ev_per_atom": -1.656, "static_dielectric_constant": 9.585, "refractive_index": 1.833, "tauc_gap_ev": 4.451, "bulk_modulus_gpa": null, "shear_modulus_gpa": null, "electronic_dielectric_constant": 3.251, "hse06_gap_between_levels_at_gamma_ev": 4.552, "failures": [], "structure_from_the_learned_potential": {"cubic_cell_side_angstrom": 11.684, "positions_angstrom": {"Bi": [[4.324, 1.107, 1.246], [6.166, 1.049, 6.016], [9.333, 4.83, 0.722], [3.986, 2.562, 9.64], [4.618, 8.586, 5.884], [9.739, 1.127, 0.148], [10.838, 0.7, 3.783], [9.881, 9.014, 9.469]], "Ge": [[11.208, 3.068, 9.41], [3.411, 6.729, 2.474], [2.619, 11.227, 4.492], [9.215, 4.333, 4.204], [4.142, 8.722, 9.71], [1.251, 2.551, 2.44], [9.365, 8.144, 1.544], [11.318, 0.23, 8.193], [11.338, 7.605, 3.904], [6.725, 9.79, 7.991], [7.569, 6.659, 7.959], [2.264, 2.529, 5.282], [6.887, 9.714, 0.509], [5.089, 4.353, 0.871], [6.142, 6.808, 10.752], [1.089, 4.568, 7.356], [7.035, 0.573, 9.961], [10.243, 6.385, 6.337], [5.609, 4.334, 7.413], [1.306, 9.543, 8.507], [0.085, 9.79, 1.899], [3.411, 5.382, 5.459], [2.267, 10.65, 11.335], [9.489, 2.382, 6.784], [7.235, 2.481, 2.781], [4.779, 9.653, 2.776], [0.654, 5.615, 1.848]], "O": [[4.482, 5.388, 2.124], [11.509, 1.677, 1.967], [6.498, 7.884, 7.364], [5.622, 9.581, 9.39], [4.962, 4.333, 9.046], [5.982, 3.032, 1.632], [4.584, 7.036, 9.937], [3.726, 11.052, 3.073], [2.005, 6.672, 1.459], [2.31, 5.694, 6.809], [10.472, 0.901, 6.789], [0.336, 1.533, 9.145], [8.434, 9.445, 8.04], [8.31, 1.674, 10.362], [9.085, 5.784, 5.167], [0.923, 10.936, 7.483], [9.93, 3.293, 8.219], [5.121, 2.719, 6.938], [8.588, 6.816, 0.779], [11.156, 5.835, 0.613], [7.803, 2.151, 6.73], [11.132, 7.718, 5.632], [6.512, 1.307, 3.81], [0.711, 8.802, 3.217], [0.756, 4.319, 9.072], [9.328, 6.844, 7.752], [3.285, 6.66, 4.256], [0.365, 6.04, 3.547], [1.644, 2.957, 6.869], [6.21, 5.277, 11.592], [9.744, 7.78, 3.208], [0.87, 2.571, 4.205], [5.724, 10.239, 6.61], [2.802, 1.821, 2.468], [3.503, 9.419, 11.169], [7.502, 10.881, 11.043], [2.942, 8.878, 8.394], [8.234, 9.474, 1.565], [10.073, 4.473, 2.701], [3.25, 3.842, 4.671], [3.963, 8.306, 2.049], [2.95, 9.851, 5.452], [6.903, 11.655, 8.336], [11.311, 5.044, 6.58], [10.638, 3.037, 11.057], [5.679, 9.081, 4.113], [7.235, 4.996, 7.501], [1.475, 10.524, 1.187], [5.529, 1.342, 10.437], [10.859, 8.745, 0.773], [6.176, 8.182, 0.132], [10.272, 11.097, 9.32], [11.661, 8.434, 8.411], [7.55, 6.796, 9.724], [1.105, 10.301, 10.1], [3.14, 1.026, 5.368], [0.989, 11.416, 3.99], [5.658, 10.496, 1.487], [9.91, 3.036, 5.187], [7.578, 3.93, 3.721], [3.971, 3.301, 0.002], [4.963, 5.508, 6.233], [10.496, 10.877, 2.351], [1.444, 4.078, 1.692], [8.606, 1.928, 1.827], [2.955, 0.559, 11.335]]}}, "structure_relaxed_by_dft": {"cubic_cell_side_angstrom": 11.591, "positions_angstrom": {"Bi": [[4.277, 1.125, 1.141], [6.022, 1.01, 6.038], [9.204, 4.749, 0.698], [3.871, 2.54, 9.479], [4.587, 8.46, 5.838], [9.676, 1.068, 0.157], [10.681, 0.719, 3.774], [9.827, 8.897, 9.437]], "Ge": [[11.118, 3.077, 9.375], [3.356, 6.688, 2.427], [2.567, 11.084, 4.477], [9.14, 4.324, 4.167], [4.144, 8.686, 9.638], [1.234, 2.501, 2.4], [9.318, 8.069, 1.497], [11.185, 0.234, 8.16], [11.31, 7.538, 3.859], [6.729, 9.709, 7.889], [7.54, 6.592, 7.911], [2.246, 2.478, 5.233], [6.847, 9.671, 0.503], [5.042, 4.294, 0.868], [6.117, 6.754, 10.705], [1.118, 4.535, 7.315], [6.985, 0.609, 9.852], [10.205, 6.361, 6.299], [5.563, 4.291, 7.428], [1.296, 9.439, 8.386], [0.108, 9.743, 1.879], [3.428, 5.317, 5.393], [2.217, 10.627, 11.194], [9.339, 2.405, 6.767], [7.17, 2.427, 2.805], [4.747, 9.569, 2.749], [0.617, 5.544, 1.785]], "O": [[4.453, 5.35, 2.115], [11.385, 1.643, 1.926], [6.467, 7.812, 7.293], [5.63, 9.532, 9.295], [4.903, 4.361, 9.056], [5.929, 2.95, 1.618], [4.555, 6.99, 9.881], [3.701, 10.95, 3.091], [1.972, 6.605, 1.381], [2.363, 5.646, 6.779], [10.304, 0.904, 6.772], [0.331, 1.533, 9.102], [8.439, 9.356, 7.932], [8.223, 1.741, 10.303], [9.011, 5.767, 5.152], [0.882, 10.863, 7.409], [9.837, 3.326, 8.184], [4.959, 2.665, 7.069], [8.481, 6.77, 0.733], [11.025, 5.794, 0.55], [7.637, 2.24, 6.688], [11.091, 7.696, 5.588], [6.448, 1.263, 3.847], [0.782, 8.728, 3.16], [0.777, 4.316, 9.034], [9.306, 6.77, 7.743], [3.272, 6.628, 4.221], [0.412, 5.96, 3.513], [1.647, 2.914, 6.833], [6.207, 5.213, 11.533], [9.711, 7.703, 3.162], [0.834, 2.546, 4.17], [5.715, 10.158, 6.506], [2.791, 1.785, 2.476], [3.537, 9.475, 11.067], [7.482, 10.823, 10.932], [2.959, 8.822, 8.297], [8.204, 9.421, 1.541], [10.026, 4.432, 2.669], [3.249, 3.778, 4.606], [3.879, 8.272, 1.984], [2.877, 9.707, 5.456], [6.922, 11.58, 8.215], [11.268, 5.001, 6.486], [10.56, 3.034, 11.03], [5.654, 8.916, 4.052], [7.212, 4.917, 7.506], [1.476, 10.526, 1.167], [5.42, 1.283, 10.285], [10.815, 8.685, 0.721], [6.091, 8.15, 0.154], [10.161, 11.023, 9.329], [11.568, 8.311, 8.299], [7.528, 6.786, 9.673], [1.055, 10.145, 10.002], [3.115, 0.97, 5.363], [0.936, 11.311, 3.978], [5.637, 10.464, 1.495], [9.792, 3.0, 5.147], [7.502, 3.945, 3.645], [3.923, 3.235, 0.009], [4.997, 5.412, 6.151], [10.38, 10.779, 2.333], [1.429, 4.016, 1.621], [8.568, 1.852, 1.894], [2.822, 0.667, 11.142]]}}, "notes_on_the_results": {"why_null": "Values of youngs_modulus_gpa, bulk_modulus_gpa and shear_modulus_gpa that aren't known to be sound are left out."}, "run_times": ["r²SCAN response to a field in our DFT code, 8 runs (96 to 101 atoms): 29 to 41 s each on one H100.", "r²SCAN+rVV10 relaxation in our DFT code, 4 runs (96 to 101 atoms): 73 to 187 s each on 8 vCPUs (Intel Xeon).", "r²SCAN+rVV10 force constants in our DFT code, along moves proposed by the learned potential PET-MAD-S 1.6, 4 runs (96 to 101 atoms): 140 to 257 s each on 8 vCPUs (AMD EPYC, Intel Xeon)."]}